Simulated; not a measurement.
{"formula": "Ba2AgSi3", "space_group": "Fddd", "property": "point defect", "of": {"defect": "Ba vacancy", "site": ["Ba", "16g", 0.125, 0.125, 0.0006]}, "method": {"name": "HSE06 supercell at one k-point, with the atoms held where r²SCAN left them after a search in PBEsol, and corrected for its size", "program": "VASP 6.6.1, with our DFT code for the band gap and the permittivities, and pydefect 0.10.1 for the correction", "known_error": "This sort of defect wasn't checked systematically, but donors' levels deeper than 0.1 eV were 0.3 eV from measured ones on average, and anion vacancies' 0.5 eV; those tests had no host whose gap r²SCAN closes."}, "notes": ["A shallow level's depth isn't the hybrid's own, since the model takes its mass and permittivity from the study in r²SCAN.", "The remaining notes are on the crystal's structure and ground state.", "In an intermetallic compound, boride, carbide or silicide of a transition metal, the gap in r²SCAN can be too wide as well as too narrow."], "caution": "Some of these results are doubtful; see the notes after them.", "structure": {"origin_choice": 2, "cell": {"a": 8.615, "b": 14.934, "c": 19.893}, "sites": [["Ba", "16g", 0.125, 0.125, 0.0006], ["Ba", "16g", 0.125, 0.125, 0.5004], ["Ag", "16f", 0.125, 0.292, 0.125], ["Si", "16f", 0.125, 0.4653, 0.125], ["Si", "32h", 0.114, 0.2953, 0.878]], "relaxed_in": "r²SCAN", "starting_structure": "a measured one from the Crystallography Open Database"}, "values": {"host_band_gap_eV": 0.17, "stable_charges": [0, -1, -2], "transition_levels": [{"charges": "0/-1", "above_valence_band_eV": 0.0, "below_conduction_band_eV": 0.17, "kind": "shallow acceptor"}, {"charges": "-1/-2", "above_valence_band_eV": 0.04, "below_conduction_band_eV": 0.13, "kind": "shallow acceptor"}]}, "ground_state": {"method": "r²SCAN", "program": "our DFT code", "energy_above_hull_meV_per_atom": 0, "magnetic_order": "none"}, "notes_on_the_results": {"notes": ["Charges from +2 to −2 were calculated, in a supercell of 72 atoms whose images lie 12.4 Å apart. There, at one mean-value k-point, away from Γ, VASP relaxed nine defect structures with PBEsol, and then, with r²SCAN, the best at each charge that the defect held. A relaxation stops, often at its first step in the second functional, once it is predicted to gain under 4 meV more in the first or 8 meV in the second, and that gain is counted. One that runs out of steps may have up to 50 meV left. The size correction (after Kumagai and Oba) uses a static permittivity of 27 to 41 by axis, from our DFT code's perturbation theory with r²SCAN. That functional gives this crystal a direct gap of only 0.11 eV, so the permittivity is a rough one, from a coarse k-mesh that avoids the points of high symmetry. Of two sites it is on the one that is lowest at a charge of 0, by 0.27 eV in PBEsol. Its other charges were started only there, and on another site its levels may differ.", "VASP then ran HSE06 on two of the defect's structures and on the perfect cell, with the atoms held. Those are the states that were stable in r²SCAN or might become so, and the hybrid hasn't tested any other charge. The valence-band top is the perfect cell's highest level, moved by r²SCAN's step from its k-point to the true top, and the gap of 0.2 eV is HSE06's by our DFT code.", "As the Fermi level rises through the gap, the defect's charge goes from 0 to −1, then −2. (0/−1) is shallow: no deeper state of its hole was found, and a hydrogen-like model with a calculated band mass of 0.65 free-electron masses binds it by under 0.01 eV. (−1/−2) is shallow: no deeper state of its hole was found, and a hydrogen-like model with a calculated band mass of 0.65 free-electron masses binds it by roughly 0.035 eV. No positive state was found to be stable in the gap.", "Counting from the valence-band top, the study from r²SCAN's energies, in the same gap, has (0/−1) shallow, under 0.01 eV from the valence-band top by a hydrogen-like model; (−1/−2) shallow, about 0.035 eV from the valence-band top by a hydrogen-like model.", "At a charge of −2, its 4 nearest Ag (at first 3.52 Å away) move by under 0.05 Å on average, and its 8 nearest Si (at first 3.51 to 3.59 Å away) move about 0.05 Å outwards.", "In HSE06 some of the charge is in a band at a charge of −1, so that state is left out.", "These further numbers aren't settled. A state at a charge of −1 isn't counted, since some of the charge is in a band. If it is counted, then by HSE06's own states, at −1 and −2, (−1/−2) lies 0.01 eV inside the conduction band, and the charge is −1 throughout the gap. The energy of so spread a hole depends on the cell. At its one k-point, the perfect crystal's highest filled level lies 0.11 eV below the valence-band top, and the hole gains up to 0.07 eV by exchange with itself.", "The remaining notes are on the crystal's structure and ground state.", "Learned potentials relaxed some other structures of this formula and put them higher, and DFT didn't calculate them, so one may still be lower."]}, "run_times": {"this_property": ["Our DFT code, r²SCAN single point (24 atoms, 3×3×3 k-mesh): 19 s on 4 vCPUs (AMD EPYC).", "Our DFT code, HSE06 single point with band energies, 3 runs (24 atoms, 45 k-points): from 5.8 min (bands at 2 k-points) to 7.0 min (bands at 4 k-points) on 32 vCPUs (AMD EPYC), summing to 19 min.", "Our DFT code, r²SCAN single point with band energies (24 atoms, 45 k-points, bands at 4 k-points): 13 s on 16 vCPUs (AMD EPYC).", "Our DFT code, r²SCAN DFPT permittivity and Born charges with their ground state (24 atoms, 3×3×3 k-mesh): 11 min on 16 vCPUs (AMD EPYC).", "Our DFT code, r²SCAN DFPT Γ-point phonons with their ground state (24 atoms, 3×3×3 k-mesh): 77 min on 16 vCPUs (AMD EPYC).", "pydefect, finite-size charge corrections, 9 runs: 2 to 3 s each on 4 vCPUs, summing to 20 s.", "Its runs, timed or not, include those on the perfect crystal, and the semilocal search for the defect's structures."]}}